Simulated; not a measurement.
{"formula": "Zn4SeS3", "space_group": "P-43m", "property": "orbital make-up of the electronic states", "method": {"name": "r²SCAN, with Löwdin's projections of the states", "program": "our DFT code", "known_error": "In our tests on 61 crystals, our DFT code and VASP agreed within 0.05 eV on a centre and 1 point on a share nine times in ten, but another choice of orbitals often changes a share by 10 to 60% of itself, and typically moves a centre by 0.1 eV, or by 0.3 for an early metal's d and 0.7 for a metal's p."}, "notes": ["Our DFT code projects the states on free atoms' orbitals, made orthogonal by Löwdin's method, and our own script averages over energy, so counts and shares are approximate.", "A shell's centre is the mean energy of the middle 80% of its filled states, over all its element's atoms, and its marks are the means around their 10% and 90% points. Its count includes its share of the bonds, so a formally empty shell has one too.", "In our tests against measurement (in arXiv:1505.05245 and arXiv:2007.11150), r²SCAN put the d states of Zn and Cd 1.6 to 3.2 eV too high.", "Energies are from the valence-band top, and states are counted down to −17 eV. A shell may have gaps between its marks, so its centre is a mean and needn't be a level. Weight in a distant band can pull a mark far out, and the centre too.", "The shares of the highest filled and the lowest empty state are means over any states that are degenerate with them. Those within 0.3 eV can differ, since a flatter band nearby can outweigh that state.", "These states are calculated without spin–orbit coupling, which would split Se 4p.", "The remaining notes are on the crystal's structure and ground state.", "The gap in r²SCAN is typically 20 to 30% too narrow, by our tests."], "caution": "Some of these results are doubtful; see the notes after them.", "structure": {"cell": {"a": 5.459}, "sites": [["Zn", "4e", 0.2563, 0.2563, 0.2563], ["Se", "1a", 0, 0, 0], ["S", "3c", 0, 0.5, 0.5]], "relaxed_in": "r²SCAN", "starting_structure": "an ordered model of a disordered alloy, made by putting other elements into a structure from the Materials Project or the Crystallography Open Database and relaxing it with the learned potential PET-OMat"}, "values": {"filled_shells": {"Zn 3d": {"electrons_per_atom": 10.0, "centre_eV": -6.23, "lower_mark_eV": -6.5, "upper_mark_eV": -5.4}, "Se 4p": {"electrons_per_atom": 5.2, "centre_eV": -2.23, "lower_mark_eV": -5.5, "upper_mark_eV": -0.6}, "S 3p": {"electrons_per_atom": 5.2, "centre_eV": -2.73, "lower_mark_eV": -5.8, "upper_mark_eV": -0.9}}, "shares_within_0.3_eV_of_the_valence_band_top_percent": {"S 3p": 59, "Se 4p": 30, "Zn 3d": 9, "the rest": 2}, "shares_within_0.3_eV_of_the_conduction_band_bottom_percent": {"S 3p": 4, "Se 4p": 1, "the rest": 94}, "shares_of_the_highest_filled_state_percent": {"S 3p": 60, "Se 4p": 29, "Zn 3d": 9, "the rest": 1}, "shares_of_the_lowest_empty_state_percent": {"the rest": 100}}, "ground_state": {"method": "r²SCAN", "program": "our DFT code", "energy_above_hull_meV_per_atom": 8, "magnetic_order": "none"}, "notes_on_the_results": {"notes": ["At the conduction-band bottom the band is so light that few k-points lie near it, so the shares within 0.3 eV of it may be off by 10 points.", "The rest of the states lies in shells that aren't named, such as most elements' outer s, or in no orbital, as between the atoms. At the conduction-band bottom it is so large that the named shells are a poor description. Most metals' empty p shells aren't projected on, so their neighbours' counts and shares take in part of that weight."]}, "run_times": {"this_property": ["Our DFT code, r²SCAN single point with density of states (8 atoms, 5×5×5 k-mesh, 10×10×10 k-mesh for the density of states): 19 s on 4 vCPUs (AMD EPYC)."]}}